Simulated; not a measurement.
{"formula": "Mg3Pd3Ga", "space_group": "R-3m", "property": "orbital make-up of the electronic states", "method": {"name": "r²SCAN, with Löwdin's projections of the states", "program": "our DFT code", "known_error": "In our tests on 61 crystals, our DFT code and VASP agreed within 0.05 eV on a centre and 1 point on a share nine times in ten, but another choice of orbitals often changes a share by 10 to 60% of itself, and typically moves a centre by 0.1 eV, or by 0.3 for an early metal's d and 0.7 for a metal's p."}, "notes": ["Our DFT code projects the states on free atoms' orbitals, made orthogonal by Löwdin's method, and our own script averages over energy, so counts and shares are approximate.", "A shell's centre is the mean energy of the middle 80% of its filled states, over all its element's atoms, and its marks are the means around their 10% and 90% points. Its count includes its share of the bonds, so a formally empty shell has one too.", "Energies are from the Fermi level, and states are counted down to −12 eV, or −17 for Ga 4s and Ga 4p. A shell may have gaps between its marks, so its centre is a mean and needn't be a level. Weight in a distant band can pull a mark far out, and the centre too.", "Densities of states are of both spins, and are converged to about 5%, except beside narrow peaks and in dips. Those at the Fermi level are averaged over about 0.1 eV, so beside a steep edge they take in its tail."], "caution": "Some of these results are doubtful; see the notes after them.", "structure": {"cell": {"a": 8.671, "c": 5.511}, "sites": [["Mg", "9d", 0.5, 0, 0.5], ["Pd", "9e", 0.5, 0, 0], ["Ga", "3b", 0, 0, 0.5]], "relaxed_in": "r²SCAN", "starting_structure": "a calculated one from the Alexandria database"}, "values": {"filled_shells": {"Pd 4d": {"electrons_per_atom": 9.6, "centre_eV": -3.63, "lower_mark_eV": -4.8, "upper_mark_eV": -2.5}, "Ga 4s": {"electrons_per_atom": 1.3, "centre_eV": -6.98, "lower_mark_eV": -8.5, "upper_mark_eV": -2.2}, "Ga 4p": {"electrons_per_atom": 2.7, "centre_eV": -3.2, "lower_mark_eV": -5.7, "upper_mark_eV": -0.6}}, "states_at_the_fermi_level_per_eV_per_atom": 0.44, "mean_states_per_eV_per_atom_in_ranges_from_the_fermi_level": {"−1.5 to 0 eV": 0.29, "−0.3 to 0 eV": 0.29, "0 to 0.3 eV": 0.41, "0 to 1.5 eV": 0.35}, "shares_at_the_fermi_level_percent": {"Pd 4d": 20, "Ga 4p": 19, "Ga 4s": 6, "the rest": 56}, "states_at_the_fermi_level_per_eV_per_atom_of_its_element": {"Pd 4d": 0.2, "Ga 4s": 0.18, "Ga 4p": 0.57}}, "ground_state": {"method": "r²SCAN", "program": "our DFT code", "energy_above_hull_meV_per_atom": 59, "magnetic_order": "none"}, "notes_on_the_results": {"notes": ["Within 1.5 eV of the Fermi level the density of states, per eV and atom and averaged over about 0.1 eV, is highest (0.48) at −0.90 eV. It stays above half of that from −1.13 to −0.48 eV. Within 1.5 eV of the Fermi level it is lowest (0.18) at −0.35 eV.", "The rest of the states lies in shells that aren't named, such as most elements' outer s, or in no orbital, as between the atoms. At the Fermi level it is so large that the named shells are a poor description. Most metals' empty p shells aren't projected on, so their neighbours' counts and shares take in part of that weight."]}, "run_times": {"this_property": ["Our DFT code, r²SCAN single point with density of states (7 atoms, 8×8×8 k-mesh, 15×15×15 k-mesh for the density of states): 11 s on 16 vCPUs (AMD EPYC)."]}}